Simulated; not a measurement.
{"formula": "Ag2MgGaF7", "space_group": "Imma", "property": "Seebeck coefficient against doping and temperature", "of": {"carriers": "electrons"}, "method": {"name": "Boltzmann equation at a constant relaxation time, on HSE06's bands with spin–orbit coupling, as our own script fitted them to its levels and r²SCAN's", "program": "The DFT code and BoltzTraP2 26.3.1", "known_error": "In our only tests with gaps over 1 eV in r²SCAN, on three oxides and TiCoSb, whose gaps reach 2.2 eV, it fell short of all 14 measured coefficients, typically by a third."}, "notes": ["BoltzTraP2 interpolated the bands from 85 k-points that symmetry leaves distinct, and misses further points near the edges by about 1 meV.", "Each mass is that of one parabolic band with as many electrons and the same conductivity or Seebeck coefficient.", "The values without an axis are for grains of all orientations side by side.", "While one sign of carrier conducts, the coefficient depends on how the relaxation time changes with energy, and not on its length. The second set of values has scattering in proportion to the density of states, which in doped crystals missed measurements by more, nearly always falling short, and sometimes had the wrong sign.", "The highest power factor is sought among the dopings of 10¹⁷ to 10²¹ per cm³ that give the coefficient the carriers' own sign, and leave the Fermi level within 0.5 eV of the gap.", "Doping only moves the Fermi level in the static crystal's bands, which is crude at 10²¹ per cm³. Phonon drag and polarons are left out, and whether the crystal can be so doped or so heated isn't calculated.", "The remaining notes are on the crystal's structure and ground state.", "r²SCAN puts Cu's and Ag's filled d levels too high, so such a compound's gap is typically 1 to 2 eV too narrow, and can close."], "caution": "Some of these results are doubtful; see the notes after them.", "structure": {"cell": {"a": 7.255, "b": 10.188, "c": 7.671}, "sites": [["Ag", "4a", 0, 0, 0], ["Ag", "4c", 0.25, 0.25, 0.25], ["Mg", "4d", 0.25, 0.25, 0.75], ["Ga", "4b", 0, 0, 0.5], ["F", "4e", 0, 0.25, 0.8454], ["F", "8h", 0, 0.0919, 0.2831], ["F", "16j", 0.1882, 0.1141, 0.5744]], "relaxed_in": "r²SCAN", "starting_structure": "a calculated one from the Materials Cloud three-dimensional crystals database, as copied in the data set Massive Atomic Diversity"}, "values": {"net_doping_per_cm3": [1e+18, 1e+19, 1e+20, 1e+21], "seebeck_coefficient_microvolt_per_K": {"300 K": [-415, -224, -74, null], "600 K": [-505, -309, -132, null], "900 K": [-558, -361, -176, null]}, "seebeck_coefficient_with_scattering_by_density_of_states_microvolt_per_K": {"300 K": [-366, -181, -50, null], "600 K": [-458, -263, -96, null], "900 K": [-510, -313, -133, null]}, "seebeck_coefficient_by_axis_microvolt_per_K": {"a": {"300 K": [-416, -224, -74, null], "600 K": [-506, -310, -133, null], "900 K": [-559, -362, -176, null]}, "b": {"300 K": [-415, -224, -74, null], "600 K": [-505, -309, -132, null], "900 K": [-558, -361, -175, null]}, "c": {"300 K": [-415, -224, -74, null], "600 K": [-505, -309, -132, null], "900 K": [-558, -360, -174, null]}}, "conductivity_over_relaxation_time_1e18_per_ohm_m_s": {"300 K": [0.051, 0.51, 5.0, null], "600 K": [0.05, 0.5, 4.9, null], "900 K": [0.049, 0.49, 4.8, null]}, "conductivity_over_relaxation_time_by_axis_1e18_per_ohm_m_s": {"a": {"300 K": [0.053, 0.53, 5.2, null], "600 K": [0.052, 0.52, 5.1, null], "900 K": [0.051, 0.51, 5.0, null]}, "b": {"300 K": [0.051, 0.51, 4.9, null], "600 K": [0.05, 0.5, 4.9, null], "900 K": [0.049, 0.49, 4.8, null]}, "c": {"300 K": [0.049, 0.49, 4.8, null], "600 K": [0.048, 0.48, 4.7, null], "900 K": [0.047, 0.47, 4.6, null]}}, "fermi_level_above_the_conduction_band_bottom_eV": {"300 K": [-0.06, 0.01, 0.14, null], "600 K": [-0.17, -0.05, 0.12, null], "900 K": [-0.31, -0.13, 0.1, null]}, "conductivity_mass_in_electron_masses": {"300 K": [0.55, 0.55, 0.57, null], "600 K": [0.56, 0.56, 0.58, null], "900 K": [0.58, 0.58, 0.59, null]}, "seebeck_mass_in_electron_masses": {"300 K": [0.54, 0.55, 0.55, null], "600 K": [0.55, 0.55, 0.55, null], "900 K": [0.55, 0.55, 0.56, null]}, "highest_power_factor_over_relaxation_time_1e10_W_per_m_K2_s": {"300 K": 3.1, "600 K": 8.6, "900 K": 15}, "doping_at_that_power_factor_per_cm3": {"300 K": 4e+19, "600 K": 1e+20, "900 K": 2e+20}, "seebeck_coefficient_at_that_power_factor_microvolt_per_K": {"300 K": -129, "600 K": -132, "900 K": -136}, "gap_of_these_bands_eV": 3.74}, "ground_state": {"method": "r²SCAN", "program": "dft", "energy_above_hull_meV_per_atom": 0, "magnetic_order": "none"}, "notes_on_the_results": {"notes": ["The bands are r²SCAN's, corrected by a fit to HSE06's own levels at 36 k-points. Near the edges the fit misses a point that is left out of it by about 1 meV, on average.", "The bands have a gap of 3.74 eV, against a gap of 2.15 eV in r²SCAN with spin–orbit coupling.", "Within 0.3 eV of their bottom, the conduction bands have minima at Γ (one valley).", "A null Seebeck coefficient at one doping is where the Fermi level would lie over 0.5 eV beyond the gap, which wasn't calculated."]}, "run_times": {"this_property": ["r²SCAN+SOC single point with band energies, 4 runs (22 atoms, 45 k-points): from 17 s (bands at 6 k-points) to 51 s (bands at 71 k-points) on 16 vCPUs (AMD EPYC), summing to 2.0 min.", "Gaussian-process model of a hybrid's correction to the bands, 3 runs: 1 to 2 s each on 4 vCPUs (AMD EPYC), summing to 5 s.", "HSE06+SOC single point with band energies, 5 runs (22 atoms, 16 k-points, bands at 6 k-points, light settings): 61 to 85 s each on 32 vCPUs (AMD EPYC), summing to 6.2 min.", "BoltzTraP2, band interpolation and Boltzmann transport (22 atoms, 17 bands, 85 irreducible k-points): 6 s on 4 vCPUs (AMD EPYC).", "BoltzTraP2, band interpolation and search for valleys (22 atoms, 17 bands, 85 irreducible k-points): 2 s on 4 vCPUs (AMD EPYC).", "Together these used 3.9 vCPU-hours."]}}